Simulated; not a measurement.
{"formula": "HfInH", "space_group": "P-6m2", "property": "orbital make-up of the electronic states", "method": {"name": "r²SCAN, with Löwdin's projections of the states", "program": "our DFT code", "known_error": "In our tests on 61 crystals, our DFT code and VASP agreed within 0.05 eV on a centre and 1 point on a share nine times in ten, but another choice of orbitals often changes a share by 10 to 60% of itself, and typically moves a centre by 0.1 eV, or by 0.3 for an early metal's d and 0.7 for a metal's p."}, "notes": ["Our DFT code projects the states on free atoms' orbitals, made orthogonal by Löwdin's method, and our own script averages over energy, so counts and shares are approximate.", "A shell's centre is the mean energy of the middle 80% of its filled states, over all its element's atoms, and its marks are the means around their 10% and 90% points. Its count includes its share of the bonds, so a formally empty shell has one too.", "Energies are from the Fermi level, and states are counted down to −12 eV, or −17 for Hf 5d, In 5s and In 5p. A shell may have gaps between its marks, so its centre is a mean and needn't be a level. Weight in a distant band can pull a mark far out, and the centre too.", "Densities of states are of both spins, and are converged to about 5%, except beside narrow peaks and in dips. Those at the Fermi level are averaged over about 0.1 eV, so beside a steep edge they take in its tail.", "The rest of the states lies in shells that aren't named, such as most elements' outer s, or in no orbital, as between the atoms. Most metals' empty p shells aren't projected on, so their neighbours' counts and shares take in part of that weight.", "These states are calculated without spin–orbit coupling, which would split Hf 5d and In 5p."], "structure": {"cell": {"a": 3.346, "c": 4.875}, "sites": [["Hf", "1a", 0, 0, 0], ["In", "1d", "1/3", "2/3", 0.5], ["H", "1e", "2/3", "1/3", 0]], "relaxed_in": "r²SCAN", "starting_structure": "a calculated one from the Alexandria database"}, "values": {"filled_shells": {"Hf 5d": {"electrons_per_atom": 3.1, "centre_eV": -2.92, "lower_mark_eV": -6.5, "upper_mark_eV": -0.6}, "In 5s": {"electrons_per_atom": 1.1, "centre_eV": -5.82, "lower_mark_eV": -8.6, "upper_mark_eV": -3.1}, "In 5p": {"electrons_per_atom": 2.1, "centre_eV": -3.03, "lower_mark_eV": -7.6, "upper_mark_eV": -1.1}, "H 1s": {"electrons_per_atom": 1.1, "centre_eV": -6.46, "lower_mark_eV": -8.4, "upper_mark_eV": -3.8}}, "states_at_the_fermi_level_per_eV_per_atom": 0.26, "mean_states_per_eV_per_atom_in_ranges_from_the_fermi_level": {"−1.5 to 0 eV": 0.26, "−0.3 to 0 eV": 0.25, "0 to 0.3 eV": 0.3, "0 to 1.5 eV": 0.36}, "shares_at_the_fermi_level_percent": {"Hf 5d": 76, "In 5p": 19, "In 5s": 2, "the rest": 3}, "states_at_the_fermi_level_per_eV_per_atom_of_its_element": {"Hf 5d": 0.6, "In 5s": 0.014, "In 5p": 0.15, "H 1s": 0.004}}, "ground_state": {"method": "r²SCAN", "program": "our DFT code", "energy_above_hull_meV_per_atom": 0, "magnetic_order": "none"}, "notes_on_the_results": {"notes": ["Within 1.5 eV of the Fermi level the density of states, per eV and atom and averaged over about 0.1 eV, is highest (0.68) at the upper end of that range. Within 1.5 eV of the Fermi level it is lowest (0.21) at +0.50 eV."]}, "run_times": {"this_property": ["Our DFT code, r²SCAN single point with density of states (3 atoms, 1,008 k-points, 7,406-point k-mesh for the density of states): 38 s on 4 vCPUs (Intel Xeon)."]}}